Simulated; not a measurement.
{"formula": "Sr2CaPt2", "space_group": "P4/mbm", "property": "relaxed structure and formation energy", "method": {"name": "r²SCAN", "program": "our DFT code", "known_error": "On alloys and other crystals with few anions or none in our tests, it missed measured formation enthalpies by 0.05 eV per atom and volumes by 1.5% on average. Its competing phases and elements may have used any of our builds. Put on one zero, their energies agreed within 0.13 meV per atom in nine of ten, but about one magnetic run in fifty ended in another state."}, "notes": ["A learned potential took the relaxation's first steps, and DFT finished it. No distortion of lower symmetry was looked for, except any that an order of spins or orbitals brings, so the crystal may be unstable against one.", "The values with spin–orbit coupling rest on a further run, with no atom moved. All the others leave it out. In our tests on six compounds, our DFT code and VASP differed by 0.01 eV per atom on average in the coupling's effect on the formation energy.", "The hull is built from a list of measured and predicted phases of these elements, in the same method. Most of those were relaxed by a learned potential and then loosely by DFT, which in a few left the potential's cell as it was.", "In our tests the cohesive energies of 22 transition metals missed by 0.4 eV per atom on average, and a compound carries its elements' errors in proportion.", "The states at the Fermi level are averaged over about 0.1 eV.", "The formation energy is relative to fcc Sr (ferromagnetic in r²SCAN, unlike the real metal; the moments lower that metal by about 8 meV per Sr atom), fcc Ca and fcc Pt.", "Our list of phases has no other structure of this formula, so none was compared."], "values": {"formation_energy_eV_per_atom": -0.803, "energy_above_hull_meV_per_atom": 42, "cohesive_energy_eV_per_atom": 4.21, "band_gap_eV": 0.0, "states_at_fermi_level_per_eV_per_atom": 0.2, "unenhanced_sommerfeld_coefficient_mJ_per_K2_per_mol_of_atoms": 0.46, "density_g_per_cm3": 7.34, "volume_Å3_per_atom": 27.41, "magnetic_order": "none", "formation_energy_with_spin_orbit_eV_per_atom": -0.749, "band_gap_with_spin_orbit_eV": 0.0, "states_at_fermi_level_with_spin_orbit_per_eV_per_atom": 0.22, "dimensions_of_bonding": 3, "is_polar": false, "nearest_neighbours_Å": {"Pt–Pt": 2.8, "Ca–Pt": 3.1, "Sr–Pt": 3.2}, "neighbours": {"Sr": "6 Pt (4 at 3.20 and 2 at 3.21 Å), 4 Ca at 3.68 Å and 1 Sr at 3.69 Å", "Ca": "4 Pt at 3.10 Å and 8 Sr at 3.68 Å [distorted cuboctahedron]", "Pt": "1 Pt at 2.80 Å, 2 Ca at 3.10 Å and 6 Sr (4 at 3.20 and 2 at 3.21 Å)"}, "lowest_mixture_of_other_formulas": [{"formula": "Sr3Pt2", "space_group": "R-3", "share_of_atoms": 0.4, "formation_energy_eV_per_atom": -0.808, "structure_is_from": "the Materials Project"}, {"formula": "Sr2Ca3Pt4", "space_group": "P2_1/c", "share_of_atoms": 0.36, "formation_energy_eV_per_atom": -0.931, "structure_is_from": "Alexandria"}, {"formula": "SrCaPt", "space_group": "Pnma", "share_of_atoms": 0.24, "formation_energy_eV_per_atom": -0.775, "structure_is_by_analogy": true}], "energy_above_that_mixture_meV_per_atom": 42}, "structure": {"cell": {"a": 7.863, "c": 4.434}, "sites": [["Sr", "4g", 0.1659, 0.6659, 0], ["Ca", "2b", 0, 0, 0.5], ["Pt", "4h", 0.3743, 0.8743, 0.5]], "relaxed_in": "r²SCAN", "before_relaxation": {"source": "a calculated one from the Alexandria database", "space_group": "P4/mbm", "cell": {"a": 7.916, "c": 4.442}, "sites": [["Sr", "4g", 0.1654, 0.6654, 0], ["Ca", "2b", 0, 0, 0.5], ["Pt", "4h", 0.3729, 0.8729, 0.5]]}}, "notes_on_the_results": {"notes": ["No lower state came from starting with parallel spins.", "It has no gap, as the valence and conduction bands overlap, by at least 0.45 eV.", "With spin–orbit coupling it has no gap, as the valence and conduction bands overlap by at least 0.36 eV. Without it there is none, as they overlap by at least 0.45 eV. The two overlaps come from different k-points, so a change in them needn't all be the coupling's."]}, "run_times": {"relaxation_and_ground_state": ["The learned potential PET-MAD, first guess at the structure, which DFT may not use (10 atoms): 9 s on 4 vCPUs (AMD EPYC).", "Our DFT code, r²SCAN single point, 5 runs (10 atoms): from 11 s (128 k-points, light settings) to 24 s (128 k-points, spin-polarised, light settings) on 4 vCPUs (AMD EPYC), summing to 92 s.", "Our DFT code, r²SCAN relaxation (10 atoms, 160 k-points, 4 steps): 8 s on 16 vCPUs (AMD EPYC).", "Our DFT code, r²SCAN single point with band energies, 2 runs (10 atoms, 160 k-points): 12 s (bands at 90 k-points) and 14 s (bands at 275 k-points) on 16 vCPUs (AMD EPYC).", "Our DFT code, r²SCAN single point with band energies (10 atoms, 160 k-points, bands at 25 k-points): 18 s on 4 vCPUs (AMD EPYC).", "Our DFT code, r²SCAN single point with density of states (10 atoms, 64 k-points, 512-point k-mesh for the density of states): 21 s on 4 vCPUs (AMD EPYC).", "Our DFT code, r²SCAN+SOC single point with density of states (10 atoms, 64 k-points, 512-point k-mesh for the density of states): 22 s on 16 vCPUs (AMD EPYC).", "Our DFT code, r²SCAN+SOC single point with band energies (10 atoms, 64 k-points, bands at 14 k-points): 13 s on 16 vCPUs (AMD EPYC).", "Together these used 28 vCPU-minutes."]}}